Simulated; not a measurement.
{"formula": "Mg3Pt2Ga3", "space_group": "Cmcm", "property": "electric field gradients and quadrupole couplings", "method": {"name": "r²SCAN", "program": "dft", "known_error": "These runs use's own PAW data, which differ from the ground state's."}, "notes": ["The gradients are for atoms at rest. Vzz is the tensor's principal value of largest size. A coupling is the size of eQVzz/h, for the isotope's tabulated quadrupole moment Q (Stone, IAEA, INDC(NDS)-0833, 2021). A site's number counts its element's sites in the structure's order.", "Spin–orbit coupling is left out, which can move the gradients at and beside Pt. In our tests it moved some heavy elements' by next to nothing, and Bi's in Bi₂Se₃ by over half.", "We haven't compared a gradient at Pt with measurement, so the known error doesn't cover it."], "caution": "Some of these results are doubtful; see the notes after them.", "values": {"sites": {"Mg1": {"Vzz_1e21_V_per_m2": -0.17, "asymmetry": 0.58, "isotope": "25Mg", "quadrupole_coupling_size_MHz": 0.82, "highest_NQR_line_MHz": 0.233}, "Mg2": {"Vzz_1e21_V_per_m2": -1.85, "asymmetry": 0.88, "isotope": "25Mg", "quadrupole_coupling_size_MHz": 8.9, "highest_NQR_line_MHz": 2.4}, "Pt": {"Vzz_1e21_V_per_m2": -14.2, "asymmetry": 0.37, "Vzz_axis": "at 24° to its shortest bond (to Ga)"}, "Ga1": {"Vzz_1e21_V_per_m2": 9.8, "asymmetry": 0.04, "isotope": "69Ga", "quadrupole_coupling_size_MHz": 40.5, "highest_NQR_line_MHz": 20.3}, "Ga2": {"Vzz_1e21_V_per_m2": 4.29, "asymmetry": 0.95, "isotope": "69Ga", "quadrupole_coupling_size_MHz": 17.7, "highest_NQR_line_MHz": 10.1}}}, "structure": {"cell": {"a": 3.998, "b": 9.706, "c": 14.707}, "sites": [["Mg", "4c", 0, 0.1495, 0.25], ["Mg", "8f", 0, 0.4324, 0.1165], ["Pt", "8f", 0, 0.2833, 0.6141], ["Ga", "4c", 0, 0.8692, 0.25], ["Ga", "8f", 0, 0.1297, 0.0303]], "relaxed_in": "r²SCAN", "starting_structure": "a calculated one from the Alexandria database"}, "ground_state": {"method": "r²SCAN", "program": "dft", "energy_above_hull_meV_per_atom": 59, "magnetic_order": "none"}, "notes_on_the_results": {"notes": ["By Löwdin's projections in the DFT code, Pt's d orbitals hold 9.19 electrons, and dxy + dx²−y² − (dxz + dyz)/2 − dz² is +0.05, with z along the axis of Vzz. These counts move charge from anions to cations, so they compare only between sites with like neighbours, and to about 0.03 electron. A positive imbalance makes Vzz more positive, but uneven p orbitals, which aren't counted, often outweigh it.", "The gradient at Pt is what is left of large parts that cancel.", "At Mg1, Mg2, Ga1 and Ga2, a coarser mesh of k-points may change the gradient by up to a quarter, or by 0.04 × 10²¹ V/m² where it is small.", "Where the asymmetry is near 1, Vzz's sign and axis say little."]}, "run_times": {"this_property": ["r²SCAN single point with electric field gradients (16 atoms, 864 k-points): 2.7 min on 4 vCPUs (Intel Xeon).", "r²SCAN single point with electric field gradients on a coarser k-mesh as a check (16 atoms, 300 k-points): 89 s on 4 vCPUs (Intel Xeon).", "r²SCAN single point (16 atoms, 300 k-points): 13 s on 16 vCPUs (AMD EPYC).", "Together these used 20 vCPU-minutes."]}}